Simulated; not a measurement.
{"material": "amorphous Hf₄₈Sr₂₂Al₂₀Ba₁₀ oxide", "nominal_atomic_percent": {"Al": 7.75, "Ba": 3.88, "Hf": 18.6, "O": 61.24, "Sr": 8.53}, "how_its_cells_were_made": "The learned potential PET-MAD-S 1.6 cooled 6 melts of about 102 atoms (starting temperature 4400 to 4500 K) at 96 to 99 K/ps, with its pressure corrected to DFT's, to 45% of their starting temperature, and then to 300 K in a few ps. VASP, in r²SCAN+rVV10 without spin, then relaxed each glass's atoms and volume at 0 K. Springs kept the hot anions from pairing. So fast a quench leaves more disorder than a real glass has, and the composition may really crystallise or unmix.", "cell": "Number 6 of 6. One cell's values scatter about the glass's.", "atoms_in_the_cell": {"Al": 8, "Ba": 4, "Hf": 19, "O": 63, "Sr": 9}, "structure": {"method": "A learned potential's quench, last relaxed in r²SCAN+rVV10 by our DFT code.", "cubic_cell_side_angstrom": 11.394, "positions_angstrom": {"Al": [[11.07, 11.39, 0.46], [10.42, 7.72, 8.07], [9.48, 2.29, 2.47], [1.01, 3.31, 2.03], [8.51, 4.21, 0.92], [10.82, 4.31, 7.5], [11.16, 5.87, 1.05], [3.08, 2.85, 10.92]], "Ba": [[10.17, 8.12, 4.25], [1.92, 6.19, 9.2], [2.38, 2.07, 7.66], [8.82, 5.52, 9.69]], "Hf": [[4.51, 4.21, 5.13], [10.92, 8.72, 10.7], [0.43, 0.62, 4.01], [2.81, 10.62, 10.35], [8.05, 11.14, 3.85], [4.76, 8.31, 10.46], [5.24, 5.07, 10.74], [4.24, 9.94, 7.56], [3.19, 9.42, 4.78], [9.16, 1.64, 9.43], [5.42, 0.87, 5.56], [0.09, 3.22, 10.74], [9.6, 1.58, 6.0], [6.05, 3.49, 7.94], [5.52, 6.56, 7.55], [0.56, 3.76, 4.91], [5.16, 10.16, 2.15], [6.64, 8.19, 4.78], [7.8, 10.63, 0.61]], "O": [[9.82, 10.12, 0.27], [6.48, 5.27, 8.87], [5.3, 5.01, 3.56], [1.03, 4.23, 6.84], [2.42, 7.84, 3.8], [7.94, 6.98, 3.87], [8.04, 0.19, 10.2], [2.51, 10.96, 8.41], [2.83, 8.49, 10.11], [5.41, 8.39, 3.09], [4.67, 10.29, 9.62], [8.76, 0.73, 2.11], [6.01, 11.28, 3.83], [4.05, 3.96, 0.57], [1.23, 10.31, 4.59], [1.04, 5.08, 2.0], [2.53, 4.49, 4.61], [0.23, 0.08, 2.09], [6.59, 9.1, 0.08], [0.38, 1.57, 5.9], [9.98, 11.32, 4.68], [6.96, 4.83, 0.31], [4.93, 6.75, 0.49], [3.4, 1.13, 10.68], [6.29, 4.6, 6.28], [1.67, 2.62, 0.62], [7.68, 1.29, 5.33], [7.08, 7.28, 6.54], [3.73, 11.24, 5.88], [7.8, 9.68, 2.45], [4.93, 8.82, 5.8], [10.72, 3.05, 1.45], [9.35, 8.08, 9.49], [7.89, 9.63, 5.19], [0.1, 7.62, 0.85], [4.4, 6.41, 9.44], [5.51, 8.41, 8.42], [10.59, 3.23, 8.86], [1.9, 3.5, 9.73], [3.51, 10.56, 3.11], [9.39, 5.73, 1.19], [9.71, 3.57, 6.36], [9.03, 3.2, 10.93], [4.78, 3.31, 9.56], [4.85, 2.39, 4.31], [0.88, 10.28, 11.11], [9.66, 0.58, 7.75], [10.21, 2.45, 4.05], [3.87, 9.69, 0.65], [3.96, 5.75, 6.64], [11.06, 5.47, 4.64], [6.12, 0.31, 1.03], [10.62, 6.01, 7.88], [10.17, 8.67, 6.69], [5.87, 11.21, 7.34], [7.54, 2.42, 8.5], [2.54, 8.83, 6.66], [10.85, 1.2, 10.62], [4.75, 2.48, 6.81], [0.41, 8.39, 8.93], [11.35, 5.23, 10.81], [1.35, 2.42, 3.47], [8.12, 3.42, 2.43]], "Sr": [[8.25, 4.76, 4.67], [3.42, 6.01, 2.41], [7.11, 7.15, 1.62], [5.74, 0.93, 9.91], [1.81, 6.56, 5.78], [1.73, 9.37, 1.96], [5.71, 2.72, 2.16], [0.58, 10.3, 7.07], [7.86, 9.68, 7.71]]}}, "density": {"method": "The volume that VASP's r²SCAN+rVV10 gave after the learned potential's quench.", "known_error": "It was 4% from the measured density (root mean square) in 45 oxide glasses and dense films.", "g_per_cm3": 6.68}, "thermal_conductivity": {"method": "Calculated by the harmonic theory of Allen and Feldman, in r²SCAN+rVV10 without spin, by our plane-wave PAW DFT code. That relaxed the cell's atoms again at its volume, to 0.003 eV/Å, and found its force constants by perturbation theory, at 500 eV and Γ. They were interpolated to 4×4×4 wavevectors, with the long-ranged forces of the Born charges. A mode's diffusivity sums its couplings to the others by the heat flux, and we gave that sum's delta function a Gaussian's standard deviation of 1 meV, which is four spacings of the lower half of the modes. The modes have Bose–Einstein statistics, and the structure is frozen at every temperature. Anharmonicity, the long free paths of sound waves, any electrons' heat and a film's interfaces are left out.", "known_error": "It usually reads low, and it failed its check on films. For about 55 bulk oxide glasses at room temperature, it gave a median 0.8 of the measured value, and 0.65 to 1.1 for eight in ten. About a quarter of those were measured as diffusivities, which we multiplied by our own heat capacities. For 19 oxide and nitride films the median was 0.8 too, but that range was 0.5 to 1.6, and it predicted the changes between one laboratory's films no better than assuming none. In–Zn and In–Ga–Zn oxides read 0.45 to 0.75, and no oxide of Hf or Zr could be checked. Other temperatures are nearly unchecked, and the cold values can be much lower still, as Si₃N₄'s was at 100 K.", "at_300_k_w_per_m_k": 0.654, "along_x_y_and_z_at_300_k_w_per_m_k": [0.624, 0.653, 0.686], "by_temperature_w_per_m_k": {"100 K": 0.348, "150 K": 0.463, "200 K": 0.549, "250 K": 0.611, "300 K": 0.654, "400 K": 0.709, "500 K": 0.74, "600 K": 0.758}}, "dielectric_response": {"method": "Perturbation theory in r²SCAN+rVV10 by our DFT code, on a shifted 2×2×2 mesh, with the ions' part from the harmonic modes at Γ. One soft mode can dominate that part in a cell.", "known_error": "These weren't themselves checked against measurements. In 356 oxide cells both constants were a median 2% above those of a method in VASP, whose static constant erred by about 25% against measured oxides. That one was 1.6 to 1.8 times too high for five of nine films with much La or Zr, and only 0.4 to 0.6 of the four highest measured constants, those of Nb₂O₅, SrTa₂O₆, LaLuO₃ and a bismuth borate.", "electronic_dielectric_constant": 3.56, "static_dielectric_constant": 15.8, "mean_born_charges_e": {"Al": 2.74, "Ba": 2.77, "Hf": 4.52, "O": -2.25, "Sr": 2.51}}, "run_times": ["r²SCAN+rVV10 relaxation, perturbation theory with a field and Allen–Feldman sums in our DFT code (103 atoms): 784 s on 16 vCPUs (AMD EPYC)."]}